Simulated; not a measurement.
{"formula": "Th2FeB10", "space_group": "Pbam", "property": "electric field gradients and quadrupole couplings", "method": {"name": "r²SCAN", "program": "dft", "known_error": "In our tests on 74 crystals, 83 quadrupole couplings of various elements lay typically 10% from the measured ones, and within 25% four times in five, though small ones can be far off."}, "notes": ["The gradients are for atoms at rest. Vzz is the tensor's principal value of largest size. A coupling is the size of eQVzz/h, for the isotope's tabulated quadrupole moment Q (Stone, IAEA, INDC(NDS)-0833, 2021). A site's number counts its element's sites in the structure's order.", "Spin–orbit coupling is left out, which can move the gradients at and beside Th. In our tests it moved some heavy elements' by next to nothing, and Bi's in Bi₂Se₃ by over half.", "We haven't compared a gradient at Th with measurement, so the known error doesn't cover it."], "caution": "Some of these results are doubtful; see the notes after them.", "values": {"sites": {"Th": {"Vzz_1e21_V_per_m2": 11.4, "asymmetry": 0.3, "isotope": "229Th", "quadrupole_coupling_size_MHz": 860, "highest_NQR_line_MHz": 254}, "Fe": {"Vzz_1e21_V_per_m2": 2.67, "asymmetry": 0.53}, "B1": {"Vzz_1e21_V_per_m2": -0.81, "asymmetry": 0.29, "Vzz_axis": "towards a neighbouring B", "isotope": "11B", "quadrupole_coupling_size_MHz": 0.797, "highest_NQR_line_MHz": 0.404}, "B2": {"Vzz_1e21_V_per_m2": -0.74, "asymmetry": 0.15, "Vzz_axis": "towards a neighbouring B", "isotope": "11B", "quadrupole_coupling_size_MHz": 0.731, "highest_NQR_line_MHz": 0.367}, "B3": {"Vzz_1e21_V_per_m2": -0.8, "asymmetry": 0.03, "Vzz_axis": "towards a neighbouring B", "isotope": "11B", "quadrupole_coupling_size_MHz": 0.788, "highest_NQR_line_MHz": 0.394}, "B4": {"Vzz_1e21_V_per_m2": -0.79, "asymmetry": 0.12, "Vzz_axis": "towards a neighbouring B", "isotope": "11B", "quadrupole_coupling_size_MHz": 0.771, "highest_NQR_line_MHz": 0.386}}}, "structure": {"cell": {"a": 5.625, "b": 11.232, "c": 4.18}, "sites": [["Th", "4g", 0.2108, 0.3695, 0], ["Fe", "2b", 0, 0, 0.5], ["B", "4h", 0.0391, 0.1873, 0.5], ["B", "4h", 0.1274, 0.5399, 0.5], ["B", "4h", 0.1485, 0.6969, 0.5], ["B", "8i", 0.2045, 0.1135, 0.2009]], "relaxed_in": "r²SCAN", "starting_structure": "a measured one from the Crystallography Open Database"}, "ground_state": {"method": "r²SCAN", "program": "dft", "energy_above_hull_meV_per_atom": 0, "magnetic_order": "none"}, "notes_on_the_results": {"notes": ["By Löwdin's projections, B1's p orbital along the axis of Vzz holds 0.90 electrons, and the two across it 0.82 each on average; B3's p orbital along the axis of Vzz holds 0.90 electrons, and the two across it 0.80 each on average; B4's p orbital along the axis of Vzz holds 0.90 electrons, and the two across it 0.82 each on average. These counts move charge from anions to cations, so they compare only between sites with like neighbours, and to about 0.03 electron. In our tests an imbalance of under 0.2 electron followed the gradient poorly.", "At Th and Fe, a coarser mesh of k-points may change the gradient by up to a quarter, or by 0.04 × 10²¹ V/m² where it is small."]}, "run_times": {"this_property": ["r²SCAN single point with electric field gradients, 2 runs (26 atoms): 11 s (192 k-points) and 14 s (378 k-points) on 16 vCPUs (AMD EPYC).", "r²SCAN single point (26 atoms, 378 k-points): 20 s on 16 vCPUs (AMD EPYC).", "Together these used 12 vCPU-minutes."]}}